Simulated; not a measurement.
{"formula": "MgSiAsP", "space_group": "I2_12_12_1", "property": "point defect", "of": {"defect": "P on As's site"}, "method": {"name": "r²SCAN supercell at one k-point, searched from several starting structures in PBEsol, corrected for its size, and set against HSE06's band edges", "program": "VASP 6.6.1, with our DFT code for the band edges and the permittivity, and pydefect 0.10.1 for the correction"}, "notes": ["Charges from +2 to −2 were calculated, in a supercell of 48 atoms whose images lie 10.6 Å apart. There, at one mean-value k-point, away from Γ, VASP relaxed 16 defect structures with PBEsol, and then, with r²SCAN, the best at each charge that the defect held. A relaxation stops, often at its first step in the second functional, once it is predicted to gain under 4 meV more in the first or 8 meV in the second, and that gain is counted. One that runs out of steps may have up to 50 meV left. The size correction (after Kumagai and Oba) uses a static permittivity of 10.3 to 10.7 by axis.", "An electron that might trap itself beside it wasn't sought. Only the nearest neighbours are listed, so longer bonds may be left out.", "The remaining notes are on the crystal's structure and ground state.", "The gap in r²SCAN is typically 20 to 30% too narrow, by our tests."], "structure": {"cell": {"a": 5.78, "b": 5.853, "c": 10.44}, "sites": [["Mg", "4c", 0, 0.25, 0.1172], ["Si", "4c", 0, 0.25, 0.621], ["As", "4a", 0.2838, 0, 0.25], ["P", "4b", 0.25, 0.5452, 0]], "relaxed_in": "r²SCAN", "starting_structure": "a calculated one, made by putting other elements into a structure from the Materials Project or the Crystallography Open Database and relaxing it with the learned potential PET-OMat"}, "values": {"host_band_gap_eV": 1.89, "stable_charges": [0], "transition_levels": [], "formation_energy_with_fermi_level_at_valence_band_top_eV": {"+2": 0.68, "0": -0.01}, "formation_energy_with_fermi_level_in_mid_gap_eV": -0.01, "growth_for_these_energies": {"favours_the_defect": "most", "chemical_potentials_from_elements_at_0_K_eV": {"P": -0.26, "As": -0.04}, "in_equilibrium_with": ["solid MgSiAs₂ from the Materials Project", "solid MgSiP₂ from the Materials Project"]}}, "ground_state": {"method": "r²SCAN", "program": "our DFT code", "energy_above_hull_meV_per_atom": 5, "magnetic_order": "none"}, "notes_on_the_results": {"notes": ["Aligned by the mean electrostatic potential, HSE06's valence-band top lies 0.27 eV below r²SCAN's, and its conduction-band bottom 0.06 eV above r²SCAN's, whose gap is 1.56 eV with the supercell's settings. Unless it is said below, a deep level stays put while those edges move, so its depth changes by that edge's shift.", "The defect is neutral at every Fermi level, with no level in the gap. No positive state was found to be stable in the gap (though the crossing (+2/0) lies only 0.35 eV inside the valence band).", "At a charge of 0, it has 2 Si at 2.26 Å and 2 Mg at 2.55 Å, where As had 2 Si at 2.35 Å and 2 Mg at 2.60 Å.", "At a charge of +2 it or the atoms near it can rearrange, but the best such structure that was found misses being stable by 0.69 eV where it comes nearest: it has 2 Si at 2.20 to 2.24 Å and 2 Mg at 2.55 Å, where As had 2 Si at 2.35 Å and 2 Mg at 2.60 Å, and 2 P atoms have moved 0.8 Å off their sites, and two P have formed a bond of 2.31 Å.", "These energies put the crystal 5 meV per atom above its competing phases of other formulas, which is within the functional's error, so it is taken as level with them, which narrows the chemical potentials' range or fixes them.", "When neutral it costs about nothing, so it mixes freely with the host."], "on_the_method": {"known_error": "This sort of defect wasn't checked systematically, but donors' levels deeper than 0.1 eV were 0.4 eV from measured ones on average, and anion vacancies' 0.6 eV; formation energies were 0.5 eV off for Schottky and Frenkel pairs, nearly all in halides, and a like calculation of neutral oxygen vacancies was 0.8 eV off."}}, "run_times": {"this_property": ["Our DFT code, r²SCAN single point (8 atoms, 72 k-points): 10 s on 4 vCPUs (AMD EPYC).", "Our DFT code, HSE06 single point with band energies (8 atoms, 4×4×4 k-mesh, bands at 3 k-points): 42 s on 16 vCPUs (AMD EPYC).", "Our DFT code, r²SCAN single point with band energies (8 atoms, 5×5×5 k-mesh, bands at 4 k-points): 11 s on 4 vCPUs (AMD EPYC).", "Our DFT code, r²SCAN DFPT Γ-point phonons, permittivity and Born charges with their ground state (8 atoms, 96 k-points, further k-points of its own for the field's response): 31 s on 16 vCPUs (AMD EPYC).", "pydefect, finite-size charge corrections, 14 runs: 2 to 3 s each on 4 vCPUs, summing to 32 s.", "Its runs, timed or not, include those on the perfect crystal, and any on an element, but not those behind its hull of competing phases."]}}